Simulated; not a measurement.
{"formula": "Cs3Ag2PbF9", "space_group": "P-3m1", "property": "orbital make-up of the electronic states", "method": {"name": "r²SCAN, with Löwdin's projections of the states", "program": "our DFT code", "known_error": "In our tests on 61 crystals, our DFT code and VASP agreed within 0.05 eV on a centre and 1 point on a share nine times in ten, but another choice of orbitals often changes a share by 10 to 60% of itself, and typically moves a centre by 0.1 eV, or by 0.3 for an early metal's d and 0.7 for a metal's p."}, "notes": ["Our DFT code projects the states on free atoms' orbitals, made orthogonal by Löwdin's method, and our own script averages over energy, so counts and shares are approximate.", "A shell's centre is the mean energy of the middle 80% of its filled states, over all its element's atoms, and its marks are the means around their 10% and 90% points. Its count includes its share of the bonds, so a formally empty shell has one too.", "What a shell has below the lowest energy that is counted, as in the 2s bands of N, O and F, is left out, so its count can be short.", "Energies are from the Fermi level, and states are counted down to −12 eV, or −17 for Cs 5p and Pb 6s. A shell may have gaps between its marks, so its centre is a mean and needn't be a level. Weight in a distant band can pull a mark far out, and the centre too.", "Densities of states are of both spins, and are converged to about 5%, except beside narrow peaks and in dips. Those at the Fermi level are averaged over about 0.1 eV, so beside a steep edge they take in its tail.", "The empty d shell of Cs isn't projected on, though those of Ca, Sr and Ba are. So the other atoms' figures take in part of that weight, and can read up to about a fifth higher than they would beside one of those three.", "The rest of the states lies in shells that aren't named, such as most elements' outer s, or in no orbital, as between the atoms. Most metals' empty p shells aren't projected on, so their neighbours' counts and shares take in part of that weight.", "These states are calculated without spin–orbit coupling, which would split Cs 5p and Pb 6p.", "The remaining notes are on the crystal's structure and ground state.", "Without a U, r²SCAN can turn an insulating oxide or halide with moments into a metal.", "r²SCAN can give a metal moments that are too large, or that the real one lacks, and can choose the wrong order."], "values": {"filled_shells": {"Cs 5p": {"electrons_per_atom": 5.9, "centre_eV": -7.06, "lower_mark_eV": -7.3, "upper_mark_eV": -5.8}, "Ag 4d": {"electrons_per_atom": 9.5, "centre_eV": -2.51, "lower_mark_eV": -4.8, "upper_mark_eV": -1.0}, "Pb 6s": {"electrons_per_atom": 1.5, "centre_eV": -6.05, "lower_mark_eV": -8.3, "upper_mark_eV": -0.7}, "Pb 6p": {"electrons_per_atom": 0.7, "centre_eV": -5.29, "lower_mark_eV": -7.1, "upper_mark_eV": -2.5}, "F 2p": {"electrons_per_atom": 5.7, "centre_eV": -3.82, "lower_mark_eV": -5.5, "upper_mark_eV": -2.3}}, "states_at_the_fermi_level_per_eV_per_atom": 0.27, "mean_states_per_eV_per_atom_in_ranges_from_the_fermi_level": {"−1.5 to 0 eV": 0.24, "−0.3 to 0 eV": 0.16, "0 to 0.3 eV": 0.32, "0 to 1.5 eV": 0.087}, "shares_at_the_fermi_level_percent": {"Ag 4d": 48, "F 2p": 40, "Pb 6s": 8, "Pb 6p": 1, "the rest": 4}, "states_at_the_fermi_level_per_eV_per_atom_of_its_element": {"Ag 4d": 0.99, "Pb 6s": 0.31, "Pb 6p": 0.029, "F 2p": 0.18}}, "structure": {"cell": {"a": 6.411, "c": 7.92}, "sites": [["Cs", "1a", 0, 0, 0], ["Cs", "2d", "1/3", "2/3", 0.3144], ["Ag", "2d", "1/3", "2/3", 0.839], ["Pb", "1b", 0, 0, 0.5], ["F", "3e", 0.5, 0, 0], ["F", "6i", 0.1681, 0.8319, 0.6675]], "relaxed_in": "r²SCAN", "starting_structure": "a calculated one from the Alexandria database"}, "ground_state": {"method": "r²SCAN", "program": "our DFT code", "energy_above_hull_meV_per_atom": 16, "magnetic_order": "antiferromagnetic"}, "notes_on_the_results": {"notes": ["Within 1.5 eV of the Fermi level the density of states, per eV and atom and averaged over about 0.1 eV, is highest (0.39) at +0.05 eV. It stays above half of that from −0.08 to +0.23 eV. Within 1.5 eV of the Fermi level it is lowest (0.000) at the upper end of that range."]}, "run_times": {"this_property": ["Our DFT code, r²SCAN single point with density of states (30 atoms, 147 k-points, 720-point k-mesh for the density of states, spin-polarised): 2.0 min on 16 vCPUs (Intel Xeon)."]}}